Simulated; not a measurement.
{"material": "amorphous SiO₂/largely crystalline HfO₂ with an oxide layer of 50% Al and 50% Po", "family": "dipole layers between amorphous silica and largely crystalline hafnia", "design": {"dopant": "Al", "codopant": "Po", "share": 50}, "added_cations_1e14_per_cm2": {"Al": 3.63, "Po": 3.63}, "method": "Learned potentials made this structure. NEP89 quenched the two films, and PET-MAD relaxed them, and then, with every mass set to 25 u, melted the middle of the stack at 5000 K, held it at 3200 K for 4.5 ps, cooled it to 1400 K in 9 ps and then to 100 K, and relaxed it. r²SCAN at 500 eV (PAW, Γ point, dipole correction) then relaxed it for up to 12 steps, towards 0.12 eV/Å. Atoms tagged 0 stayed where the potentials put them, and those tagged 2 moved as one body. The undoped stacks' and crystalline oxides' values were calculated beforehand in the DFT code, with the same PAW files. A threshold shift is the vacuum step of a blank, which is the same stack with a layer of HfO₂, less this stack's.", "check_against_measurements": "This method missed its check: for six elements, differences between mean shifts were 0.32 V off, where 0.25 was allowed and predicting no change gives 0.44. That supports a large change's direction, and not its size. The other quantities are unchecked. Measured with Al alone, in other stacks: +40 mV for each 10¹⁴/cm² (Suarez-Segovia et al., IEEE Electron Device Letters), and +0.12 V for 0.56 nm of its oxide (Zheng et al., IEEE Transactions on Electron Devices, 2022). No measured shift was compared for Po.", "limits": "There is no silicon channel, gate metal or fixed charge, and the layer was put at the interface by hand. The potentials have no explicit long-range electrostatics. PET-MAD's energies favour large dipoles more than r²SCAN's do, so it probably exaggerates differences between layers. The slab's free faces can set its gap. The melt's height is fixed by an assumed volume for each oxide, which the added thickness mostly repeats.", "note": "This is one small glass. Its step scatters from glass to glass by 0.6 to 1.2 V, depending on the layer, so only the mean of many is a prediction. A state's shares are as the DFT code divides it among the atoms, and another division would give other shares.", "zero_of_the_shifts": "The blank only adds HfO₂ to HfO₂, which should shift nothing, yet its vacuum step lies 0.26 ± 0.05 V from that of the stack with no layer, for an unknown cause. So the zero of these shifts is unsure by about that much, and those from the blank were mostly more negative than the measured ones.", "threshold_shift_of_all_cells_V": {"mean": -0.625, "standard_error": 0.078, "cells": 123, "mean_from_the_stack_with_no_layer": -0.358}, "r2SCAN": {"vacuum_step_hafnia_less_silica_eV": -0.889, "slab_gap_eV": 2.748, "highest_filled_state_shares": {"O": 0.96, "Si": 0.0, "Hf": 0.04, "Al": 0.0, "Po": 0.0}, "lowest_empty_state_shares": {"O": 0.47, "Si": 0.02, "Hf": 0.01, "Al": 0.02, "Po": 0.49}, "threshold_shift_V": -1.017, "largest_force_left_eV_per_angstrom": 0.115, "dopants": {"Al": {"effective_coordination_number": 3.8, "oxygen_bond_angstrom": 1.761, "share_of_its_oxygens_on_Si": 0.43, "share_of_its_oxygens_on_Hf": 0.36}, "Po": {"effective_coordination_number": 3.4, "oxygen_bond_angstrom": 2.076, "share_of_its_oxygens_on_Si": 0.2, "share_of_its_oxygens_on_Hf": 0.67}}, "Si_O_Si_bridges": 43, "oxygens_on_one_Si": 10, "O_O_bonds": 0}, "structure_from_the_learned_potentials": {"cell_angstrom": [10.5, 10.5, 29.0], "elements": "O O O O O Si O Si O O O O Si O Si O Si O Si O O O O Si O Si Si Si O Si O O O Si O Si Si O Si Si O O Si O O Si O Si O O O O O O O Si Si O O O O Si O O O O O O Si O O Si O Hf O O O O Hf Hf O O Hf O O Hf O O Hf O Hf O O O O O Hf O Hf O O O O O O O Hf O O O Hf Hf Hf O O Hf O Hf Hf O O O Hf Hf Hf O O O O O O Hf Hf Hf O O Hf O O O O O O Hf Al O O O O Al O O O O Po O O Po Po Al O O O O Al Po", "tags": "0001011101010110011000000001011011100000001011011100110001011111101111011222212112112211212122221211222212212112211212122211112221121112111112121111111111111111111111", "positions_angstrom": [[1.98, 3.914, 7.946], [7.871, 2.614, 8.064], [5.545, 5.747, 6.568], [7.264, 9.26, 9.812], [4.013, 0.08, 5.988], [2.457, 1.524, 12.094], [4.296, 5.112, 10.788], [2.853, 4.041, 13.673], [9.98, 6.447, 5.186], [8.301, 3.441, 10.665], [4.756, 4.007, 8.336], [2.334, 7.264, 11.431], [0.583, 4.335, 8.676], [6.414, 0.49, 11.297], [3.714, 7.97, 11.118], [0.914, 9.46, 8.926], [7.845, 2.907, 6.449], [2.416, 3.123, 12.402], [2.196, 10.379, 9.567], [8.814, 4.104, 5.928], [8.344, 1.584, 5.614], [6.611, 7.559, 8.245], [1.002, 4.284, 5.532], [5.262, 9.753, 6.604], [1.362, 9.98, 6.412], [8.335, 0.04, 6.136], [10.143, 5.045, 6.027], [7.824, 10.439, 10.744], [5.351, 8.254, 5.981], [7.601, 4.908, 10.912], [8.815, 9.9, 11.918], [2.798, 0.661, 8.24], [10.378, 4.14, 12.475], [7.668, 1.375, 14.206], [4.08, 1.198, 12.294], [9.176, 7.733, 5.825], [5.084, 4.227, 6.766], [10.095, 8.07, 7.122], [2.203, 3.553, 6.358], [0.196, 9.522, 7.477], [6.27, 3.27, 6.198], [4.989, 9.603, 8.191], [5.563, 1.706, 11.896], [9.394, 0.018, 7.391], [8.713, 1.019, 9.955], [5.239, 4.199, 9.835], [2.123, 1.965, 6.053], [4.96, 5.586, 12.219], [7.478, 2.288, 15.562], [6.505, 2.083, 13.223], [6.756, 10.362, 6.475], [8.835, 9.25, 5.207], [4.968, 7.801, 10.116], [4.593, 7.168, 12.43], [10.26, 2.956, 8.848], [2.582, 0.539, 6.64], [6.294, 7.138, 6.698], [3.174, 9.425, 10.476], [7.734, 7.048, 6.017], [6.571, 5.279, 12.138], [0.117, 6.796, 12.509], [10.334, 5.422, 11.529], [6.645, 5.004, 9.617], [4.432, 4.54, 13.381], [1.94, 1.133, 10.589], [10.331, 5.324, 7.629], [5.478, 2.841, 10.727], [0.654, 5.101, 10.134], [8.791, 2.526, 9.394], [8.83, 5.934, 11.048], [3.7, 4.014, 5.95], [5.918, 8.652, 9.152], [0.781, 0.553, 15.793], [1.715, 7.313, 22.286], [5.212, 0.63, 23.814], [10.464, 0.943, 21.987], [5.212, 3.437, 23.752], [2.487, 8.176, 14.257], [8.716, 2.063, 22.281], [6.794, 9.238, 16.127], [0.385, 9.968, 18.403], [1.712, 0.63, 23.809], [3.544, 8.055, 19.39], [0.13, 3.797, 15.549], [5.216, 8.69, 23.76], [5.216, 7.314, 22.29], [4.767, 9.772, 19.16], [1.711, 7.858, 20.158], [3.466, 9.978, 23.385], [10.027, 7.544, 17.968], [10.466, 9.98, 23.383], [6.046, 5.111, 15.747], [3.464, 0.944, 21.994], [8.715, 5.878, 23.811], [5.21, 5.876, 23.813], [6.969, 8.722, 21.808], [0.348, 8.938, 16.61], [10.464, 6.196, 21.991], [9.089, 0.636, 18.346], [9.696, 5.029, 18.757], [1.713, 5.876, 23.807], [3.464, 6.197, 21.991], [1.711, 3.437, 23.746], [6.964, 6.198, 21.998], [5.635, 0.303, 16.527], [3.458, 3.466, 21.796], [10.462, 4.726, 23.376], [8.635, 7.376, 20.199], [10.464, 8.717, 21.805], [2.802, 3.178, 15.056], [0.133, 3.452, 19.654], [3.461, 4.727, 23.377], [5.213, 2.062, 22.284], [8.782, 2.387, 20.041], [1.59, 4.136, 17.796], [6.966, 9.98, 23.389], [5.186, 2.162, 20.121], [1.713, 2.062, 22.278], [6.884, 3.048, 19.612], [1.718, 8.688, 23.755], [8.713, 3.438, 23.75], [10.46, 3.468, 21.793], [1.535, 2.346, 16.558], [6.743, 9.185, 19.734], [8.083, 6.332, 18.562], [7.436, 10.286, 14.38], [6.963, 3.471, 21.798], [6.965, 0.948, 22.0], [8.716, 8.689, 23.763], [3.161, 1.746, 17.509], [7.016, 0.727, 18.799], [6.963, 4.728, 23.382], [10.346, 8.526, 19.712], [4.883, 1.035, 18.21], [5.111, 8.179, 15.88], [8.719, 0.631, 23.811], [0.073, 5.384, 16.881], [1.774, 2.404, 20.118], [8.782, 9.887, 19.9], [6.891, 4.956, 19.246], [10.374, 2.179, 17.956], [3.473, 8.72, 21.804], [2.494, 8.59, 17.298], [8.716, 7.316, 22.291], [9.693, 3.688, 14.016], [10.143, 9.22, 14.3], [7.651, 7.58, 14.89], [3.529, 6.256, 18.585], [8.571, 5.739, 16.657], [7.592, 5.788, 15.212], [1.491, 5.032, 20.268], [5.358, 7.603, 20.211], [0.809, 6.963, 15.942], [5.841, 2.929, 17.727], [8.814, 8.185, 13.147], [9.288, 1.743, 13.872], [7.066, 8.165, 18.018], [3.301, 7.264, 15.9], [5.594, 3.163, 15.705], [0.165, 0.467, 14.132], [8.823, 9.891, 16.781], [2.097, 5.442, 13.779], [1.485, 0.755, 13.098], [8.377, 4.772, 14.11], [1.827, 7.012, 13.087], [3.099, 4.29, 19.455]]}, "structure_after_r2SCAN": {"cell_angstrom": [10.5, 10.5, 29.0], "elements": "O O O O O Si O Si O O O O Si O Si O Si O Si O O O O Si O Si Si Si O Si O O O Si O Si Si O Si Si O O Si O O Si O Si O O O O O O O Si Si O O O O Si O O O O O O Si O O Si O Hf O O O O Hf Hf O O Hf O O Hf O O Hf O Hf O O O O O Hf O Hf O O O O O O O Hf O O O Hf Hf Hf O O Hf O Hf Hf O O O Hf Hf Hf O O O O O O Hf Hf Hf O O Hf O O O O O O Hf Al O O O O Al O O O O Po O O Po Po Al O O O O Al Po", "tags": "0001011101010110011000000001011011100000001011011100110001011111101111011222212112112211212122221211222212212112211212122211112221121112111112121111111111111111111111", "positions_angstrom": [[1.98, 3.914, 7.946], [7.871, 2.614, 8.064], [5.545, 5.747, 6.568], [7.296, 9.422, 9.69], [4.013, 0.08, 5.988], [2.326, 1.652, 12.012], [4.249, 5.23, 10.709], [2.696, 4.181, 13.508], [9.98, 6.447, 5.186], [8.263, 3.562, 10.617], [4.756, 4.007, 8.336], [2.378, 7.278, 11.192], [0.583, 4.335, 8.676], [6.305, 0.566, 11.288], [3.748, 8.057, 11.072], [0.914, 9.46, 8.926], [7.845, 2.907, 6.449], [2.287, 3.268, 12.225], [2.176, 10.401, 9.555], [8.814, 4.104, 5.928], [8.344, 1.584, 5.614], [6.611, 7.559, 8.245], [1.002, 4.284, 5.532], [5.262, 9.753, 6.604], [1.362, 9.98, 6.412], [8.335, 0.04, 6.136], [10.143, 5.045, 6.027], [7.734, 10.534, 10.753], [5.351, 8.254, 5.981], [7.553, 5.022, 10.846], [8.618, 9.891, 11.954], [2.798, 0.661, 8.24], [10.277, 4.31, 12.399], [7.487, 1.741, 14.115], [3.946, 1.328, 12.249], [9.176, 7.733, 5.825], [5.084, 4.227, 6.766], [10.095, 8.07, 7.122], [2.203, 3.553, 6.358], [0.196, 9.522, 7.477], [6.27, 3.27, 6.198], [4.989, 9.603, 8.191], [5.433, 1.807, 11.826], [9.394, 0.018, 7.391], [8.697, 1.125, 10.076], [5.203, 4.285, 9.807], [2.123, 1.965, 6.053], [4.884, 5.662, 12.157], [7.294, 2.75, 15.401], [6.338, 2.368, 13.091], [6.756, 10.362, 6.475], [8.835, 9.25, 5.207], [5.107, 7.94, 10.222], [4.503, 7.228, 12.436], [10.26, 2.956, 8.848], [2.582, 0.539, 6.64], [6.294, 7.138, 6.698], [3.204, 9.517, 10.479], [7.734, 7.048, 6.017], [6.494, 5.36, 12.065], [0.132, 6.954, 12.277], [10.28, 5.562, 11.413], [6.596, 5.098, 9.56], [4.31, 4.581, 13.256], [1.848, 1.166, 10.53], [10.331, 5.324, 7.629], [5.386, 2.909, 10.647], [0.641, 5.157, 10.084], [8.777, 2.585, 9.404], [8.77, 6.068, 10.938], [3.7, 4.014, 5.95], [5.972, 8.708, 9.125], [0.513, 0.887, 15.67], [1.355, 7.678, 22.068], [4.853, 0.995, 23.596], [10.105, 1.309, 21.77], [4.852, 3.802, 23.534], [2.354, 8.392, 13.962], [8.356, 2.428, 22.063], [6.498, 9.633, 15.923], [0.069, 10.325, 18.243], [1.353, 0.996, 23.591], [3.205, 8.409, 19.185], [-0.116, 4.148, 15.434], [4.856, 9.056, 23.542], [4.856, 7.679, 22.072], [4.436, 10.115, 18.924], [1.364, 8.207, 19.935], [3.106, 10.344, 23.167], [9.762, 7.868, 17.758], [10.106, 10.346, 23.166], [5.795, 5.406, 15.464], [3.104, 1.31, 21.776], [8.355, 6.243, 23.593], [4.85, 6.242, 23.596], [6.609, 9.087, 21.591], [0.082, 9.29, 16.444], [10.104, 6.562, 21.774], [8.772, 0.996, 18.175], [9.362, 5.397, 18.563], [1.353, 6.242, 23.589], [3.104, 6.562, 21.773], [1.351, 3.803, 23.528], [6.604, 6.563, 21.78], [5.336, 0.706, 16.315], [3.098, 3.832, 21.578], [10.102, 5.092, 23.158], [8.264, 7.739, 19.972], [10.104, 9.083, 21.588], [2.57, 3.361, 14.9], [-0.214, 3.83, 19.467], [3.101, 5.092, 23.16], [4.853, 2.428, 22.067], [8.446, 2.749, 19.829], [1.296, 4.521, 17.605], [6.606, 10.345, 23.172], [4.829, 2.536, 19.899], [1.353, 2.427, 22.06], [6.548, 3.402, 19.414], [1.358, 9.054, 23.537], [8.353, 3.804, 23.532], [10.1, 3.833, 21.575], [1.226, 2.689, 16.433], [6.411, 9.526, 19.523], [7.732, 6.679, 18.353], [7.202, 10.69, 14.295], [6.603, 3.836, 21.581], [6.605, 1.313, 21.782], [8.356, 9.055, 23.545], [2.841, 2.131, 17.406], [6.686, 1.116, 18.601], [6.603, 5.093, 23.165], [9.999, 8.873, 19.512], [4.567, 1.391, 18.03], [4.832, 8.541, 15.624], [8.359, 0.996, 23.593], [-0.214, 5.795, 16.724], [1.43, 2.782, 19.903], [8.43, 10.231, 19.694], [6.549, 5.301, 19.014], [10.063, 2.537, 17.775], [3.113, 9.086, 21.586], [2.223, 8.954, 17.054], [8.356, 7.682, 22.073], [9.496, 4.034, 13.912], [9.953, 9.497, 14.262], [7.373, 7.93, 14.637], [3.207, 6.609, 18.385], [8.274, 6.125, 16.46], [7.322, 6.144, 15.014], [1.139, 5.41, 20.08], [5.021, 7.959, 19.99], [0.545, 7.32, 15.707], [5.498, 3.314, 17.519], [8.83, 8.218, 13.126], [9.097, 2.072, 13.757], [6.751, 8.523, 17.793], [3.059, 7.618, 15.696], [5.358, 3.46, 15.517], [-0.067, 0.754, 14.01], [8.516, 10.253, 16.62], [2.034, 5.624, 13.627], [1.296, 0.965, 13.017], [8.346, 5.32, 13.918], [1.81, 7.146, 12.839], [2.734, 4.642, 19.286]]}, "run_times": ["melt and quench of 2 cells with the learned potential PET-MAD, 64 runs (166 atoms): 2,505 to 5,119 s each on 4 vCPUs (AMD EPYC, Intel Xeon).", "r²SCAN relaxation, 127 runs (166 atoms): 404 to 3,787 s each on 16 vCPUs (AMD EPYC, Intel Xeon).", "HSE06 single point, 4 runs (166 atoms): 652 to 1,815 s each on 16 vCPUs (AMD EPYC, Intel Xeon)."]}